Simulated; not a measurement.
{"formula": "PuSe", "space_group": "R-3m", "property": "optical response and colour of a metal", "method": {"name": "r²SCAN", "program": "dft", "known_error": "In our tests on 21 metals, its reflectance near 633 nm missed the measured one by 4 percentage points in the median, but by 19 to 28 in copper, TiN and AuAl₂, and in an earlier test by 38 in VN."}, "notes": ["The spectrum is that of independent particles, without local fields or spin–orbit coupling. The free electrons' damping isn't calculated, but taken as 0.1 eV. The transitions between bands are smeared by 0.1 eV, and their lifetimes, which would smooth peaks and dips, are left out.", "A reflectance is a flat surface's at normal incidence, and the colour is that of its mirror reflection in daylight. They and ε are means over polarisations. The film is free-standing and has that mean ε, and the sunlight is AM1.5G. The sphere is far smaller than the wavelength, and a value for a range is a mean over photon energy.", "These are the figures of the magnetic order that is given, and can change much with that order. The plasma energy and colour can be far off if the moments are false. Correlation, which makes the electrons of a narrow f band heavier, is left out, so the real plasma energies are probably lower. r²SCAN misplaces the f levels of Pu, so the transitions from or to them are unreliable.", "The lowest plasmon is taken as the first energy at which ε₁ rises through zero with an ε₂ under 2, or under 5 if that zero is sharp. The strongest peak of energy loss can lie far higher. Over 8 eV ε₁ often grazes zero, so the plasmon can be many eV wide, and another zero could have counted. Its energy hasn't been tested against measurement.", "The remaining notes are on the crystal's structure and ground state.", "A partly filled 5f shell has several states in r²SCAN, and a calculation can end in one that is up to 0.1 eV per atom above the lowest, with another gap and another ranking of the magnetic orders. In our tests, r²SCAN's volumes for metals with moments on plutonium ran from 6% too small to 10% too large. An order of the 5f electrons can distort a crystal far more here than it really does: in our tests it strained a cubic one by 3.5%.", "The ground state's moments on plutonium are the spins alone, without the orbital moments that spin–orbit coupling brings. The real moments on plutonium, and their order, may be quite different, and in many such metals they vanish.", "DFT can miss strong correlation in the 5f bands of plutonium, so the real states at the Fermi level may be quite different.", "r²SCAN can give a metal moments that are too large, or that the real one lacks, and can choose the wrong order."], "caution": "The crystal's structure or ground state is in some doubt; see the notes after the results.", "values": {"unscreened_plasma_energy_of_free_electrons_eV": 0.97, "least_unscreened_plasma_energy_over_polarisations_eV": 0.54, "polarisation_of_plasmon_and_onset": "across c", "lowest_plasmon_eV": 12.77, "interband_onset_eV": null, "reflectance_percent": {"450 nm": 20, "550 nm": 33, "633 nm": 49, "650 nm": 50}, "permittivity_at_633_nm": {"ε1": -1.5, "ε2": 8.6}, "interband_ε2": {"0.5 eV": 39, "0.75 eV": 35, "1 eV": 33, "1.25 eV": 20, "1.5 eV": 12, "2 eV": 8.0, "3 eV": 4.5, "5 eV": 4.6}, "plasmonic_quality_−ε1/ε2_at_633_nm": 0.18, "colour_CIELAB": {"L*": 66, "a*": 10, "b*": 21, "C*": 24}, "sunlight_absorbed_by_an_opaque_piece_percent": 54, "daylight_through_a_10_nm_film_percent": 55, "width_of_hyperbolic_range_eV": 0.0, "absorption_of_a_small_sphere_in_water_um2_per_um3": {"400 to 700 nm": 26, "700 to 1350 nm": 7.6}, "mean_interband_ε2_from_800_to_2500_nm": 28}, "structure": {"cell": {"a": 4.072, "c": 10.668}, "sites": [["Pu", "3a", 0, 0, 0], ["Se", "3b", 0, 0, 0.5]], "relaxed_in": "r²SCAN", "starting_structure": "a measured one from the Crystallography Open Database"}, "ground_state": {"method": "r²SCAN", "program": "dft", "energy_above_hull_meV_per_atom": 0, "magnetic_order": "antiferromagnetic"}, "notes_on_the_results": {"notes": ["The free electrons' plasma energy is 0.97 eV (1.1 across c and 0.5 along c). The plasmon is given for light polarised across c, where the crystal conducts best. That polarisation's ε₁ first rises through zero at 2.31 eV, but with an ε₂ of 4.0 that is too damped to count as a plasmon. With such a loss a zero counts only if its width is under a fifth of its energy, and this one's width is 0.95 eV. The lowest zero that is sharp, or has little loss, is the plasmon at 12.77 eV.", "Up to 8 eV, the mean ε₂ of the transitions between bands has a local peak of 9.3 at 7.3 eV. For light polarised across c, the ε₂ of the transitions between bands is already over 1 at 0.3 eV, the lowest energy that is looked at, so no onset is given. A clear window, in which it stays under 1 just above the plasmon, is looked for only where the plasmon lies under 5 eV.", "At 633 nm, by axis, ε is −4.0 + 6.4i across c and 3.4 + 13i along c. Depending on the polarisation, it reflects 52% across c and 43% along c, a contrast of 9 points.", "Between 0.5 and 5 eV, a small sphere of it in water absorbs with its most prominent peak at 2.15 eV, where its cross-section for each volume is 36 μm² per μm³ and ε is −1.8 + 4.4i for the polarisation that absorbs most. The sphere's plasmon needs ε₁ near −3.5 and a small ε₂.", "From 1.03 eV to 2.31 eV, ε₁ is negative for one polarisation and positive for another, and that is the widest of several such stretches. But to count as hyperbolic it has to be larger in size than ε₂ in both, and no such range is 0.05 eV wide. Within that stretch it comes nearest at 1.56 eV, where ε is −8.0 + 12i across c and 11 + 9.3i along c.", "The remaining notes are on the crystal's structure and ground state.", "Its volume ends 6% larger than in the measured structure from which it began, which is beyond the usual error.", "The crystal's relaxation began in space group Fm-3m with 2 atoms in the primitive cell, and didn't keep that symmetry."]}, "run_times": {"this_property": ["r²SCAN single point with independent-particle optics (4 atoms, 2,048 k-points, 53 empty bands, spin-polarised): 7.0 min on 16 vCPUs (AMD EPYC)."]}}